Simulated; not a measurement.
{"formula": "EuIr2P2", "space_group": "P3_221", "property": "relaxed structure and formation energy", "method": {"name": "r²SCAN", "program": "our DFT code", "known_error": "On compounds other than oxides and halides in our tests, it missed measured formation enthalpies by 0.06 eV per atom and volumes by 1.6% on average. Its competing phases and elements may have used any of our builds. Put on one zero, their energies agreed within 0.13 meV per atom in nine of ten, but about one magnetic run in fifty ended in another state."}, "notes": ["A learned potential took the relaxation's first steps, and DFT finished it. No distortion of lower symmetry was looked for, except any that an order of spins or orbitals brings, so the crystal may be unstable against one.", "The values with spin–orbit coupling rest on a further run, with no atom moved and the spins started along c. All the others leave it out. In our tests on six compounds, our DFT code and VASP differed by 0.01 eV per atom on average in the coupling's effect on the formation energy.", "The hull is built from a list of measured and predicted phases of these elements, in the same method. Most of those were relaxed by a learned potential and then loosely by DFT, which in a few left the potential's cell as it was.", "In our tests the cohesive energies of 22 transition metals missed by 0.4 eV per atom on average, and a compound carries its elements' errors in proportion.", "A label such as Ir1 counts that element's sites, in the structure's order.", "r²SCAN can make the volume of a compound of divalent Eu 5% too small.", "Its gap is called direct or indirect in the zone of the magnetic cell, which is twice as large as the crystal's primitive cell and folds its bands. r²SCAN puts europium's filled 4f states too high, so the real gap may be much wider than r²SCAN's.", "Its band edges weren't searched for again with spin–orbit coupling, so its gap with that may be too wide. Its two gaps alone don't show whether spin–orbit coupling has inverted the bands.", "With spin–orbit coupling a gap in r²SCAN is usually too narrow, unless the bands are inverted, so it needn't be nearer the real one than the gap without.", "r²SCAN can choose the wrong magnetic order, or give one to a crystal that really has none."], "values": {"formation_energy_eV_per_atom": -1.088, "energy_above_hull_meV_per_atom": 0, "cohesive_energy_eV_per_atom": 5.73, "band_gap_eV": 0.29, "gap_is_direct": false, "least_direct_gap_eV": 0.31, "density_g_per_cm3": 10.9, "volume_Å3_per_atom": 18.23, "magnetic_order": "antiferromagnetic", "kind_of_order_is_decided_in_this_method": true, "net_moment_μB_per_formula_unit": 0.0, "formation_energy_with_spin_orbit_eV_per_atom": -1.071, "band_gap_with_spin_orbit_eV": 0.17, "dimensions_of_bonding": 3, "is_polar": false, "nearest_neighbours_Å": {"Ir–P": 2.25, "Eu–P": 3.05}, "neighbours": {"Eu": "6 P (2 at 3.05, 2 at 3.06 and 2 at 3.16 Å) and 5 Ir (1 at 3.15 and 4 at 3.32 Å)", "Ir1": "4 P (2 at 2.33 and 2 at 2.38 Å), 2 Ir at 2.81 Å and 3 Eu (1 at 3.15 and 2 at 3.32 Å) [2 more Ir at 3.15 Å]", "Ir2": "4 P (2 at 2.25 and 2 at 2.32 Å), 2 Ir at 3.15 Å and 2 Eu at 3.32 Å", "P": "4 Ir at 2.25 to 2.38 Å and 3 Eu (1 at 3.05, 1 at 3.06 and 1 at 3.16 Å)"}, "lowest_mixture_of_other_formulas": [{"formula": "Eu4Ir8P7", "space_group": "P2_1/m", "share_of_atoms": 0.76, "formation_energy_eV_per_atom": -1.044, "structure_is_by_analogy": true}, {"formula": "IrP2", "space_group": "P2_1/c", "share_of_atoms": 0.12, "formation_energy_eV_per_atom": -0.829, "structure_is_from": "the Materials Project"}, {"formula": "EuIrP", "space_group": "P2_13", "share_of_atoms": 0.12, "formation_energy_eV_per_atom": -1.217, "structure_is_from": "the Materials Project"}], "energy_above_that_mixture_meV_per_atom": -49}, "structure": {"cell": {"a": 6.679, "c": 7.08}, "sites": [["Eu", "3a", 0.3964, 0, "2/3"], ["Ir", "3a", 0.8687, 0, "2/3"], ["Ir", "3b", 0.4882, 0, "1/6"], ["P", "6c", 0.1194, 0.7797, 0.0433]], "relaxed_in": "r²SCAN", "before_relaxation": {"source": "a calculated one from the Materials Project", "space_group": "P3_221", "cell": {"a": 6.689, "c": 7.09}, "sites": [["Eu", "3a", 0.3967, 0, "2/3"], ["Ir", "3a", 0.8687, 0, "2/3"], ["Ir", "3b", 0.4882, 0, "1/6"], ["P", "6c", 0.1196, 0.7799, 0.0432]]}}, "measured": ["The measured magnetic order is antiferromagnetic, by magnetisation and heat capacity, on polycrystals and single crystals, at low temperature (Franco and Geibel, Physical Review B, 2021).", "The measured Néel temperature is 5 K, by magnetisation and heat capacity, on polycrystals and single crystals (Franco and Geibel, Physical Review B, 2021).", "A real order can be non-collinear, or repeat over a longer distance than any of the few arrangements that are calculated."], "notes_on_the_results": {"notes": ["Through its 6 P, Eu shares edges with 2 Eu and 8 Ir, and corners with 8 Eu (Eu–P–Eu 88 to 143°) and 8 Ir. Through its 4 P, Ir1 shares edges with 4 Eu and 4 Ir, and corners with 4 Eu and 4 Ir (Ir–P–Ir 127 to 140°). Through its 4 P, Ir2 shares edges with 4 Eu and 2 Ir, and corners with 4 Eu and 8 Ir (Ir–P–Ir 127 to 140°).", "The formation energy is relative to distorted bcc Eu (antiferromagnetic in r²SCAN), fcc Ir and black P (measured enthalpies usually start from red P or else from white P, which lies higher).", "Learned potentials relaxed some other structures of this formula and put them higher, and DFT didn't calculate them. The nearest are in space groups P4/nmm and I4/mmm, and are estimated to lie about 85 and 135 meV per atom higher.", "The relaxed crystal is itself among the listed phases, one from the Materials Project, and the Materials Project or the COD lists a sample in its space group."]}, "run_times": {"relaxation_and_ground_state": ["Our DFT code, r²SCAN single point, 4 runs (15 atoms, spin-polarised): from 28 s (48 k-points) to 40 s (144 k-points, light settings) on 4 vCPUs (AMD EPYC), summing to 2.1 min.", "Our DFT code, r²SCAN single point, 10 runs (spin-polarised): from 18 s (15 atoms, 100 k-points, light settings) to 78 s (30 atoms, 72 k-points, light settings) on 16 vCPUs (AMD EPYC), summing to 8.1 min.", "Our DFT code, r²SCAN relaxation (15 atoms, 100 k-points, spin-polarised, 5 steps): 27 s on 16 vCPUs (AMD EPYC).", "Our DFT code, r²SCAN single point with band energies, 4 runs (30 atoms, spin-polarised): from 34 s (24 k-points, bands at 14 k-points) to 3.7 min (72 k-points, bands at 100 k-points) on 16 vCPUs (AMD EPYC), summing to 11 min.", "Our DFT code, r²SCAN+SOC single point with band energies (30 atoms, 24 k-points, bands at 14 k-points): 13 min on 16 vCPUs (AMD EPYC).", "Together these used 9.0 vCPU-hours."]}}